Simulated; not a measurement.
{"formula": "Rb4Mn3F10", "space_group": "I4/mmm", "property": "magnetic ordering temperature, exchange couplings and magnons", "method": {"name": "r²SCAN+U (U = 1.7 eV on Mn) fit to collinear orders' energies, with a classical Monte Carlo", "program": "The DFT code and UppASD 6.0.2", "known_error": "On oxides and fluorides with a U it was mostly too low, and came within a quarter of the measured ordering temperature for 7 of 9 in our first test but only 1 of 11 in a second, where it gave 0.1 to 2 times the measured one, and it was far too high for a ferromagnetic iodide."}, "notes": ["The couplings are from the energies of collinear orders, with the relaxed crystal held. 14 runs were made, in cells of up to 34 atoms. The k-meshes have 20 to 49 points.", "The Curie–Weiss temperature is much rougher than an ordering temperature, and can have the wrong sign where couplings compete.", "A coupling's neighbours are the number of such pairs that an atom of its first site has, on average.", "With the same couplings, quantum spins S would have mean-field and Curie–Weiss temperatures (S + 1)/S times as large as these classical ones.", "With a U the couplings and magnons may still be too strong. Classical spins order too low, which can hide that in the temperature.", "An element's sites are numbered as they come in the structure.", "The remaining notes are on the crystal's structure and ground state.", "In our tests on five chlorides and bromides, the gap in r²SCAN with a U was up to 1.5 eV too narrow. We have tested no fluoride, whose gap may be several eV too narrow.", "r²SCAN+U can choose the wrong magnetic order, or give one to a crystal that really has none."], "caution": "Some of these results are doubtful; see the notes after them.", "values": {"neel_temperature_K": 56, "mean_field_temperature_K": 97, "curie_weiss_temperature_K": -103, "model_keeps_the_order": true, "magnon_bandwidth_meV": 11, "fastest_magnon_speed_km_per_s": 4.0, "mean_spins_with_what_they_induce_μB": {"Mn1": 5.0, "Mn2": 5.0}, "chief_couplings": [{"pair": "Mn1–Mn1", "distance_Å": 4.24, "neighbours": 4, "spins": "opposed", "J_meV": -4.81}, {"pair": "Mn1–Mn1", "distance_Å": 6.0, "neighbours": 4, "spins": "parallel", "J_meV": -0.09}, {"pair": "Mn2–Mn2", "distance_Å": 4.24, "neighbours": 4, "spins": "opposed", "J_meV": -4.99}, {"pair": "Mn2–Mn2", "distance_Å": 6.0, "neighbours": 4, "spins": "parallel", "J_meV": -0.09}, {"pair": "Mn1–Mn2", "distance_Å": 4.26, "neighbours": 2, "spins": "opposed", "J_meV": -4.53}, {"pair": "Mn1–Mn2", "distance_Å": 6.01, "neighbours": 8, "spins": "parallel", "J_meV": -0.1}]}, "structure": {"cell": {"a": 4.243, "c": 30.788}, "sites": [["Rb", "4e", 0, 0, 0.2969], ["Rb", "4e", 0, 0, 0.4315], ["Mn", "2a", 0, 0, 0], ["Mn", "4e", 0, 0, 0.1383], ["F", "4c", 0, 0.5, 0], ["F", "4e", 0, 0, 0.069], ["F", "4e", 0, 0, 0.2065], ["F", "8g", 0, 0.5, 0.1374]], "relaxed_in": "r²SCAN+U (U = 1.7 eV on Mn)", "starting_structure": "a calculated one from the Alexandria database"}, "ground_state": {"method": "r²SCAN+U", "program": "dft", "energy_above_hull_meV_per_atom": 0, "magnetic_order": "antiferromagnetic"}, "notes_on_the_results": {"notes": ["They are fitted to E = −Σ J e·e over pairs of unit vectors, so a positive J favours parallel spins. There are 8 couplings, out to 7.5 Å, which take in those of longer bonds. Of the couplings, 2 are too small to tell from none, and taken as none. The fit misses the energies by 0.03 meV per spin, where those energies span 26 meV per spin.", "All of one atom's couplings add up to: Mn1 +27.1, Mn2 +23.7 meV. In such a sum each counts as positive where it favours this order. In the model, parallel spins lie 26 meV per spin above this order, with the structure held.", "In the model this order is stable against every small turn, so no spiral, canting or other order lies lower.", "In one direction its order has next to no stiffness, since its layers or chains are hardly coupled or since couplings cancel, and a lone layer or chain of such spins never quite orders. So the Monte Carlo's figure is only an estimate: the temperature at which the order spreads across the finite sample that was simulated, or across one of its layers. Whether and where the real crystal orders would depend on its anisotropy and on quantum fluctuations, which are left out.", "The magnons are from linear spin-wave theory without anisotropy. The long waves' speed in the slowest direction couldn't be settled."]}, "run_times": {"this_property": ["r²SCAN+U single point, 11 runs (34 atoms, spin-polarised): from 12 s (36 k-points) to 35 s (20 k-points) on 16 vCPUs, summing to 3.7 min.", "r²SCAN+U single point, 3 runs (17 atoms, 49 k-points, spin-polarised): 23 to 33 s each on 4 vCPUs (Intel Xeon), summing to 81 s.", "UppASD, classical Heisenberg Monte Carlo temperature scan with the model's ground state and spin waves (6 spins and 44 couplings per cell, supercells of some thousands of spins): 34 s on 16 vCPUs (AMD EPYC).", "Together these used 74 vCPU-minutes."]}}